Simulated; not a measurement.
{"formula": "TlTeF5", "space_group": "Pnma", "property": "phonon spectrum", "method": {"name": "harmonic phonons by finite displacements in r²SCAN+rVV10", "program": "The DFT code for the forces and phonopy 4.13 for the interpolation, with our own scripts for the force constants and sums", "known_error": "In our tests of r²SCAN on insulators without moments, the highest optical frequency at Γ, without any longitudinal shift, was typically 1.3% from the measured one (91 crystals) and the entropy at 298 K 1.2% (62), with nine in ten within about 6 and 4%, but one soft polar mode was 30% too low."}, "notes": ["The force constants are from frozen waves at 8 distinct wavevectors, on a superlattice that is at least 9 Å across.", "The LO–TO splitting is from Born charges and ε∞ found by perturbation theory with r²SCAN.", "The optical frequencies at Γ are without the shift of the longitudinal modes.", "The sums over the modes are given whether or not the crystal survives to each temperature, and leave out anharmonicity and thermal expansion.", "An instability between the calculated wavevectors could be missed, as could a weak one to a uniform strain.", "The Debye temperature is that of a Debye spectrum with the same mean frequency, and can lie far from the usual one, which rests on the sound waves.", "The dispersion's lines are in the reciprocal axes of the conventional cell, and run from Γ up to the wave that doubles the primitive cell. A point with * is interpolated, which is least sure for the lowest branches, and can make a real mode imaginary. At ζ = 0 the longitudinal modes have their shift for that direction. On a superlattice under 10 Å across, a low mode with * can be off by half or more, as one was in our test of HfVGe.", "Wavevectors q are in the reciprocal axes of the conventional cell.", "The vibrations are calculated without spin–orbit coupling, which can shift them with such heavy atoms.", "The remaining notes are on the crystal's structure and ground state.", "Without spin–orbit coupling, the gap in r²SCAN+rVV10 of a halide of Tl or Pb is typically about 10% too narrow.", "With spin–orbit coupling a gap in r²SCAN+rVV10 is usually too narrow, so it needn't be nearer the real one than the gap without."], "caution": "Some of these results are doubtful; see the notes after them.", "structure": {"cell": {"a": 16.563, "b": 6.104, "c": 4.615}, "sites": [["Tl", "4c", 0.0596, 0.25, 0.1858], ["Te", "4c", 0.3336, 0.25, 0.0358], ["F", "4c", 0.4262, 0.25, 0.7856], ["F", "8d", 0.0965, 0.5147, 0.7086], ["F", "8d", 0.1991, 0.5294, 0.2464]], "relaxed_in": "r²SCAN+rVV10", "starting_structure": "a measured one from the Crystallography Open Database"}, "values": {"has_imaginary_modes": false, "highest_frequency_cm-1": 598, "optical_frequencies_at_gamma_cm-1": [21, 24, 27, 28, 34, 37, 37, 44, 47, 51, 51, 52, 56, 59, 64, 65, 67, 67, 70, 71, 72, 76, 76, 79, 88, 93, 95, 96, 104, 105, 105, 106, 112, 153, 155, 157, 158, 172, 173, 176, 178, 221, 223, 223, 225, 226, 235, 235, 248, 269, 274, 276, 283, 331, 332, 333, 335, 336, 337, 337, 344, 413, 417, 423, 426, 427, 452, 455, 460, 460, 461, 472, 476, 489, 489, 497, 511, 583, 585, 588, 596], "highest_longitudinal_frequency_at_gamma_cm-1": 598, "frequencies_at_zone_boundary_cm-1": {"q = (1/2, 0, 0)": [13, 13, 14, 14, 23, 23, 32, 32, 35, 35, 46, 46, 50, 50, 54, 54, 62, 62, 69, 69, 70, 70, 73, 73, 74, 74, 91, 91, 92, 92, 101, 101, 106, 106, 109, 109, 155, 155, 158, 158, 172, 172, 177, 177, 223, 223, 225, 225, 225, 225, 244, 244, 275, 275, 285, 285, 331, 331, 336, 336, 337, 337, 343, 343, 415, 415, 425, 425, 453, 453, 460, 460, 462, 462, 474, 474, 489, 489, 513, 513, 586, 586, 597, 597], "q = (0, 1/2, 0)": [25, 25, 33, 33, 36, 36, 37, 37, 42, 42, 46, 46, 51, 51, 53, 53, 70, 70, 73, 73, 76, 76, 78, 78, 85, 85, 88, 88, 92, 92, 94, 94, 105, 105, 108, 108, 147, 147, 150, 150, 175, 175, 178, 178, 221, 221, 223, 223, 235, 235, 237, 237, 271, 271, 272, 272, 332, 332, 335, 335, 350, 350, 352, 352, 416, 416, 419, 419, 451, 451, 455, 455, 480, 480, 488, 488, 499, 499, 516, 516, 583, 583, 589, 589], "q = (1/2, 1/2, 0)": [29, 29, 29, 29, 36, 36, 36, 36, 44, 44, 44, 44, 52, 52, 52, 52, 73, 73, 73, 73, 76, 76, 76, 76, 86, 86, 86, 86, 94, 94, 94, 94, 106, 106, 106, 106, 149, 149, 149, 149, 176, 176, 176, 176, 222, 222, 222, 222, 236, 236, 236, 236, 271, 271, 271, 271, 333, 333, 333, 333, 351, 351, 351, 351, 417, 417, 417, 417, 453, 453, 453, 453, 483, 483, 483, 483, 508, 508, 508, 508, 586, 586, 586, 586], "q = (0, 1/2, 1/2)": [32, 32, 34, 34, 39, 39, 40, 40, 45, 45, 49, 49, 62, 62, 65, 65, 65, 65, 67, 67, 73, 73, 75, 75, 90, 90, 91, 91, 92, 92, 94, 94, 114, 114, 116, 116, 138, 138, 142, 142, 177, 177, 178, 178, 206, 206, 206, 206, 231, 231, 231, 231, 283, 283, 284, 284, 334, 334, 336, 336, 346, 346, 347, 347, 422, 422, 423, 423, 435, 435, 436, 436, 469, 469, 470, 470, 495, 495, 497, 497, 586, 586, 587, 587], "q = (1/2, 1/2, 1/2)": [33, 33, 33, 33, 40, 40, 40, 40, 47, 47, 47, 47, 64, 64, 64, 64, 66, 66, 66, 66, 74, 74, 74, 74, 91, 91, 91, 91, 93, 93, 93, 93, 115, 115, 115, 115, 140, 140, 140, 140, 178, 178, 178, 178, 206, 206, 206, 206, 231, 231, 231, 231, 283, 283, 283, 283, 335, 335, 335, 335, 347, 347, 347, 347, 423, 423, 423, 423, 436, 436, 436, 436, 470, 470, 470, 470, 496, 496, 496, 496, 586, 586, 586, 586], "q = (0, 0, 1/2)": [34, 34, 39, 39, 39, 39, 45, 45, 46, 46, 49, 49, 58, 58, 60, 60, 62, 62, 65, 65, 74, 74, 75, 75, 84, 84, 86, 86, 98, 98, 99, 99, 115, 115, 119, 119, 140, 140, 147, 147, 166, 166, 170, 170, 207, 207, 207, 207, 230, 230, 241, 241, 289, 289, 298, 298, 336, 336, 336, 336, 336, 336, 340, 340, 418, 418, 422, 422, 432, 432, 453, 453, 468, 468, 469, 469, 494, 494, 498, 498, 587, 587, 591, 591], "q = (1/2, 0, 1/2)": [34, 34, 38, 38, 39, 39, 45, 45, 46, 46, 49, 49, 58, 58, 60, 60, 62, 62, 64, 64, 74, 74, 74, 74, 84, 84, 86, 86, 97, 97, 99, 99, 115, 115, 119, 119, 140, 140, 147, 147, 166, 166, 170, 170, 207, 207, 207, 207, 230, 230, 241, 241, 289, 289, 297, 297, 336, 336, 336, 336, 336, 336, 340, 340, 418, 418, 422, 422, 432, 432, 453, 453, 468, 468, 469, 469, 496, 496, 496, 496, 588, 588, 591, 591]}, "dispersion_cm-1": {"(ζ, 0, 0)": {"ζ = 0": [0, 0, 0, 21, 24, 28, 28, 34, 37, 37, 44, 47, 51, 51, 52, 56, 59, 65, 67, 67, 69, 70, 71, 72, 76, 76, 88, 93, 95, 95, 96, 104, 105, 105, 107, 112, 155, 156, 157, 158, 172, 173, 176, 179, 221, 223, 223, 225, 226, 235, 235, 248, 274, 276, 283, 287, 331, 332, 335, 336, 337, 337, 343, 344, 413, 417, 423, 426, 452, 455, 460, 460, 461, 464, 472, 476, 489, 489, 511, 516, 585, 588, 596, 598], "ζ = 1/4*": [7, 7, 12, 18, 20, 30, 32, 32, 34, 37, 45, 48, 50, 50, 52, 55, 60, 64, 67, 69, 70, 71, 71, 72, 75, 76, 89, 92, 93, 94, 99, 103, 105, 106, 106, 111, 155, 156, 157, 158, 172, 173, 176, 178, 222, 223, 223, 225, 225, 230, 240, 247, 274, 276, 284, 286, 331, 332, 335, 336, 337, 337, 343, 344, 414, 416, 423, 426, 453, 455, 460, 460, 461, 463, 473, 475, 489, 489, 511, 515, 585, 587, 596, 597], "ζ = 1/2": [13, 13, 14, 14, 23, 23, 32, 32, 35, 35, 46, 46, 50, 50, 54, 54, 62, 62, 69, 69, 70, 70, 73, 73, 74, 74, 91, 91, 92, 92, 101, 101, 106, 106, 109, 109, 155, 155, 158, 158, 172, 172, 177, 177, 223, 223, 225, 225, 225, 225, 244, 244, 275, 275, 285, 285, 331, 331, 336, 336, 337, 337, 343, 343, 415, 415, 425, 425, 453, 453, 460, 460, 462, 462, 474, 474, 489, 489, 513, 513, 586, 586, 597, 597]}, "(0, ζ, 0)": {"ζ = 0": [0, 0, 0, 21, 24, 27, 28, 34, 37, 37, 44, 47, 51, 51, 52, 56, 64, 65, 67, 67, 70, 71, 72, 76, 76, 79, 88, 88, 93, 95, 96, 104, 105, 105, 109, 111, 153, 155, 157, 158, 172, 173, 178, 179, 221, 223, 224, 225, 226, 235, 235, 248, 269, 274, 276, 283, 331, 333, 335, 336, 337, 337, 344, 350, 413, 423, 426, 427, 449, 452, 455, 460, 461, 472, 476, 489, 489, 497, 511, 540, 583, 585, 588, 596], "ζ = 1/4*": [13, 20, 23, 24, 29, 30, 31, 36, 41, 43, 44, 48, 51, 51, 53, 55, 65, 66, 67, 71, 71, 72, 76, 77, 81, 82, 88, 89, 90, 93, 97, 102, 106, 106, 110, 110, 151, 151, 152, 155, 173, 173, 177, 182, 221, 222, 223, 225, 227, 234, 236, 242, 270, 273, 274, 276, 332, 332, 333, 337, 343, 347, 348, 350, 414, 414, 430, 434, 435, 442, 458, 459, 474, 476, 486, 490, 492, 502, 508, 532, 583, 584, 588, 592], "ζ = 1/2": [25, 25, 33, 33, 36, 36, 37, 37, 42, 42, 46, 46, 51, 51, 53, 53, 70, 70, 73, 73, 76, 76, 78, 78, 85, 85, 88, 88, 92, 92, 94, 94, 105, 105, 108, 108, 147, 147, 150, 150, 175, 175, 178, 178, 221, 221, 223, 223, 235, 235, 237, 237, 271, 271, 272, 272, 332, 332, 335, 335, 350, 350, 352, 352, 416, 416, 419, 419, 451, 451, 455, 455, 480, 480, 488, 488, 499, 499, 516, 516, 583, 583, 589, 589]}, "(0, 0, ζ)": {"ζ = 0": [0, 0, 0, 21, 24, 27, 28, 34, 37, 37, 44, 47, 51, 51, 56, 59, 64, 65, 67, 67, 68, 70, 71, 72, 76, 76, 79, 88, 93, 96, 98, 105, 105, 107, 108, 111, 153, 155, 158, 160, 172, 173, 176, 179, 221, 223, 223, 225, 226, 235, 235, 248, 269, 274, 283, 302, 331, 332, 333, 335, 336, 337, 337, 346, 413, 417, 423, 426, 427, 452, 455, 460, 460, 470, 472, 489, 489, 497, 511, 531, 583, 585, 596, 596], "ζ = 1/4*": [14, 25, 28, 32, 35, 36, 38, 38, 40, 41, 46, 47, 52, 55, 57, 59, 61, 64, 64, 69, 70, 72, 72, 75, 76, 82, 83, 88, 96, 101, 101, 102, 104, 105, 109, 111, 146, 149, 152, 156, 168, 171, 172, 176, 215, 216, 217, 217, 223, 235, 236, 248, 278, 284, 292, 302, 333, 334, 336, 336, 337, 337, 338, 342, 414, 418, 422, 426, 427, 438, 456, 461, 462, 464, 481, 482, 491, 496, 499, 513, 584, 589, 591, 594], "ζ = 1/2": [34, 34, 39, 39, 39, 39, 45, 45, 46, 46, 49, 49, 58, 58, 60, 60, 62, 62, 65, 65, 74, 74, 75, 75, 84, 84, 86, 86, 98, 98, 99, 99, 115, 115, 119, 119, 140, 140, 147, 147, 166, 166, 170, 170, 207, 207, 207, 207, 230, 230, 241, 241, 289, 289, 298, 298, 336, 336, 336, 336, 336, 336, 340, 340, 418, 418, 422, 422, 432, 432, 453, 453, 468, 468, 469, 469, 494, 494, 498, 498, 587, 587, 591, 591]}}, "density_of_states": {"bin_width_cm-1": 40, "percent_of_modes": [9, 21, 14, 5, 5, 9, 3, 3, 10, 0, 7, 6, 6, 0, 5]}, "mean_frequency_cm-1": 227, "mean_frequency_by_element_cm-1": {"Tl": 48, "Te": 186, "F": 270}, "debye_temperature_of_the_mean_frequency_K": 435, "widest_gap_cm-1": 60, "branch_groups": [{"branches": 36, "range_cm-1": [0, 119], "kinetic_energy_percent": {"F": 46, "Tl": 33, "Te": 20}}, {"branches": 8, "range_cm-1": [138, 182], "kinetic_energy_percent": {"F": 94}}, {"branches": 8, "range_cm-1": [206, 249], "kinetic_energy_percent": {"F": 99}}, {"branches": 4, "range_cm-1": [269, 302], "kinetic_energy_percent": {"F": 74, "Te": 25}}, {"branches": 8, "range_cm-1": [331, 352], "kinetic_energy_percent": {"F": 88, "Te": 12}}, {"branches": 16, "range_cm-1": [412, 540], "kinetic_energy_percent": {"F": 90, "Te": 10}}, {"branches": 4, "range_cm-1": [583, 598], "kinetic_energy_percent": {"F": 87, "Te": 13}}], "zero_point_energy_meV_per_atom": 42.1, "vibrational_free_energy_meV_per_atom": {"50 K": 41, "100 K": 35, "200 K": 14, "298 K": -16, "600 K": -149, "1000 K": -384}, "vibrational_entropy_J_per_K_mol_atoms": {"50 K": 6.6, "100 K": 14.2, "200 K": 25.6, "298 K": 33.8, "600 K": 49.9, "1000 K": 62.4}, "isochoric_heat_capacity_J_per_K_mol_atoms": {"50 K": 8.6, "100 K": 13.5, "200 K": 19.2, "298 K": 21.8, "600 K": 24.0, "1000 K": 24.6}, "isochoric_specific_heat_at_298_K_J_per_g_K": 0.357, "mean_on_site_force_constant_N_per_m": {"Tl": 35, "Te": 476, "F": 112}, "rms_displacement_along_one_axis_at_298_K_Å": {"Tl": 0.162, "Te": 0.14, "F": 0.188}, "rms_displacement_along_one_axis_at_0_K_Å": {"Tl": 0.045, "Te": 0.041, "F": 0.076}, "rms_displacement_by_axis_at_298_K_Å": {"Tl": {"a": 0.172, "b": 0.154, "c": 0.16}, "Te": {"a": 0.141, "b": 0.136, "c": 0.144}, "F": {"a": 0.19, "b": 0.19, "c": 0.183}}}, "ground_state": {"method": "r²SCAN+rVV10", "program": "dft", "energy_above_hull_meV_per_atom": 0, "magnetic_order": "none"}, "notes_on_the_results": {"notes": ["The zone's boundary is listed only where a wave doubles the cell. The softest mode there has 49% of its kinetic energy on Tl, 29% on Te and 22% on F, and moves the atoms mostly along c.", "The displacements are rough, since they rest on long waves that slide layers, chains or molecules past one another.", "The remaining notes are on the crystal's structure and ground state.", "Its volume ends 7% smaller than in the measured structure from which it began. The calculation leaves out thermal and zero-point expansion."]}, "run_times": {"this_property": ["r²SCAN+rVV10 single point (28 atoms, 32 k-points): 27 s on 4 vCPUs (AMD EPYC).", "r²SCAN+rVV10 single point, 107 runs: from 10 s (28 atoms, 32 k-points) to 45 s (56 atoms, 16 k-points) on 16 vCPUs, summing to 39 min.", "r²SCAN DFPT permittivity and Born charges with their ground state (28 atoms, 24 k-points, further k-points of its own for the field's response): 26 s on 16 vCPUs (AMD EPYC).", "phonopy, phonon spectrum and thermal properties from given force constants (28 atoms): 4 s on 4 vCPUs (AMD EPYC).", "phonopy, phonon density of states from given force constants (28 atoms): 2 s on 4 vCPUs (AMD EPYC).", "phonopy, phonon dispersion from given force constants (28 atoms): 2 s on 4 vCPUs (AMD EPYC).", "Together these used 11 vCPU-hours."]}}